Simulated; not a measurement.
{"formula": "La2Ni16Al", "space_group": "R3m", "property": "relaxed structure and formation energy", "method": {"name": "r²SCAN", "program": "dft", "known_error": "On magnetic metals in our tests, it missed measured formation enthalpies by 0.08 eV per atom and volumes by 2% on average. Its competing phases and elements may have used any of our builds. Put on one zero, their energies agreed within 0.13 meV per atom in nine of ten, but about one magnetic run in fifty ended in another state."}, "notes": ["A learned potential took the relaxation's first steps, and DFT finished it. No distortion of lower symmetry was looked for, except any that an order of spins or orbitals brings, so the crystal may be unstable against one.", "The hull is built from a list of measured and predicted phases of these elements, in the same method. Most of those were relaxed by a learned potential and then loosely by DFT, which in a few left the potential's cell as it was.", "In our tests the cohesive energies of 22 transition metals missed by 0.4 eV per atom on average, and a compound carries its elements' errors in proportion.", "The states at the Fermi level are averaged over about 0.1 eV.", "A label such as La1 counts that element's sites, in the structure's order.", "The formation energy is relative to double hcp La, ferromagnetic fcc Ni and fcc Al.", "Our list of phases has no other structure of this formula, so none was compared.", "r²SCAN can give a metal moments that are too large, or that the real one lacks, and can choose the wrong order."], "structure": {"cell": {"a": 8.343, "c": 12.158}, "sites": [["La", "3a", 0, 0, 0], ["La", "3a", 0, 0, 0.3106], ["Ni", "3a", 0, 0, 0.5517], ["Ni", "9b", 0.1629, 0.8371, 0.8276], ["Ni", "9b", 0.1679, 0.8321, 0.4851], ["Ni", "9b", 0.1694, 0.8306, 0.1413], ["Ni", "18c", 0.0443, 0.3774, 0.3173], ["Al", "3a", 0, 0, 0.7411]], "relaxed_in": "r²SCAN", "before_relaxation": {"source": "a calculated one from the Alexandria database", "space_group": "R3m", "cell": {"a": 8.402, "c": 12.288}, "sites": [["La", "3a", 0, 0, 0], ["La", "3a", 0, 0, 0.3118], ["Ni", "3a", 0, 0, 0.5519], ["Ni", "9b", 0.1636, 0.8364, 0.8299], ["Ni", "9b", 0.168, 0.832, 0.4864], ["Ni", "9b", 0.1689, 0.8311, 0.1419], ["Ni", "18c", 0.0423, 0.3756, 0.3187], ["Al", "3a", 0, 0, 0.7416]]}}, "values": {"formation_energy_eV_per_atom": -0.198, "energy_above_hull_meV_per_atom": 39, "cohesive_energy_eV_per_atom": 4.72, "band_gap_eV": 0.0, "states_at_fermi_level_per_eV_per_atom": 0.97, "unenhanced_sommerfeld_coefficient_mJ_per_K2_per_mol_of_atoms": 2.29, "density_g_per_cm3": 8.46, "volume_Å3_per_atom": 12.86, "magnetic_order": "ferromagnetic", "kind_of_order_is_decided_in_this_method": true, "net_moment_μB_per_formula_unit": 6.35, "dimensions_of_bonding": 3, "is_polar": true, "nearest_neighbours_Å": {"Ni–Al": 2.3, "Ni–Ni": 2.37, "La–Ni": 2.93}, "neighbours": {"La1": "18 Ni (9 at 2.99, 6 at 3.15 and 3 at 3.25 Å), 1 Al at 3.15 Å and 1 La at 3.78 Å", "La2": "19 Ni at 2.93 to 3.22 Å and 1 La at 3.78 Å", "Ni1": "1 Al at 2.30 Å, 12 Ni (3 at 2.55, 3 at 2.56 and 6 at 2.70 Å) and 1 La at 2.93 Å", "Ni2": "8 Ni at 2.38 to 2.59 Å, 1 Al at 2.58 Å and 3 La (1 at 3.06 and 2 at 3.15 Å) [distorted icosahedron]", "Ni3": "9 Ni at 2.37 to 2.56 Å, 1 Al at 2.57 Å and 2 La at 3.22 and 3.25 Å [icosahedron]", "Ni4": "9 Ni at 2.40 to 2.60 Å and 3 La (1 at 2.99, 1 at 3.10 and 1 at 3.20 Å) [distorted icosahedron]", "Ni5": "9 Ni at 2.37 to 2.70 Å, 1 Al at 2.65 Å and 2 La at 2.98 and 2.99 Å [distorted icosahedron]", "Al": "13 Ni at 2.30 to 2.65 Å and 1 La at 3.15 Å"}, "lowest_mixture_of_other_formulas": [{"formula": "LaNi5", "space_group": "P6/mmm", "share_of_atoms": 0.632, "formation_energy_eV_per_atom": -0.235, "structure_is_from": "the Materials Project"}, {"formula": "Ni3Al", "space_group": "Pm-3m", "share_of_atoms": 0.21, "formation_energy_eV_per_atom": -0.424, "structure_is_from": "the Materials Project"}, {"formula": "Ni", "share_of_atoms": 0.158}], "energy_above_that_mixture_meV_per_atom": 39}, "notes_on_the_results": {"notes": ["The relaxed crystal is itself among the listed phases, one from Alexandria."]}, "run_times": {"relaxation_and_ground_state": ["The learned potential PET-OMat, first guess at the structure, which DFT may not use (19 atoms): 11 s on 4 vCPUs (AMD EPYC).", "r²SCAN single point, 2 runs (19 atoms): 39 s (175 k-points, light settings) and 80 s (50 k-points, spin-polarised) on 4 vCPUs (Intel Xeon).", "r²SCAN single point, 29 runs (spin-polarised): from 12 s (19 atoms, 175 k-points, light settings) to 61 s (38 atoms, 98 k-points, light settings) on 16 vCPUs, summing to 12 min.", "r²SCAN relaxation, 2 runs (spin-polarised, 5 steps): 31 s (19 atoms, 175 k-points) and 46 s (38 atoms, 108 k-points) on 16 vCPUs (AMD EPYC).", "r²SCAN single point with band energies (19 atoms, 400 k-points, bands at 110 k-points, spin-polarised): 52 s on 16 vCPUs (AMD EPYC).", "Together these used 3.8 vCPU-hours."]}}